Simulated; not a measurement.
{"formula": "SrGaH5", "space_group": "Pnma", "property": "elastic stiffness", "method": {"name": "r²SCAN, from the stresses under strains of about 1% with the atoms relaxed, at 0 K", "program": "dft", "known_error": "In our tests of r²SCAN on semiconductors and insulators without moments, the bulk modulus was typically 6% from the measured one (167 crystals), and the shear modulus 4%, mostly too high (57)."}, "notes": ["The constants are the independent ones, in Voigt's notation, with x along a and y in the plane of a and b.", "The first three moduli are a polycrystal's, as Hill's means of Reuss's and Voigt's bounds, and they give the sound speeds and the Debye temperature. The hydrostatic bulk modulus is a single crystal's, in the limit of zero pressure. The minimum conductivity is Cahill's estimate of what vibrations alone would carry in the same solid fully disordered, at high temperature, and isn't the crystal's.", "An elastically stable crystal can still have unstable vibrations.", "The remaining notes are on the crystal's structure and ground state.", "The gap in r²SCAN is typically 20 to 30% too narrow, by our tests."], "structure": {"cell": {"a": 8.53, "b": 4.708, "c": 8.775}, "sites": [["Sr", "4c", 0.0065, 0.25, 0.1839], ["Ga", "4c", 0.1647, 0.25, 0.5835], ["H", "4c", 0.023, 0.25, 0.9118], ["H", "4c", 0.2159, 0.25, 0.41], ["H", "4c", 0.479, 0.25, 0.9028], ["H", "8d", 0.2253, 0.5235, 0.6691]], "relaxed_in": "r²SCAN", "starting_structure": "a calculated one from the Materials Project"}, "values": {"bulk_modulus_GPa": 27.2, "shear_modulus_GPa": 16.6, "young_modulus_GPa": 41.3, "poisson_ratio": 0.25, "elastically_stable": true, "elastic_constants_GPa": {"C11": 42.7, "C12": 16.1, "C13": 15.5, "C22": 67.5, "C23": 15.4, "C33": 44.8, "C44": 13.0, "C55": 15.7, "C66": 20.1}, "density_g_per_cm3": 3.06, "hydrostatic_bulk_modulus_GPa": 26.7, "bulk_modulus_bounds_GPa": [26.7, 27.7], "shear_modulus_bounds_GPa": [16.2, 17.0], "universal_anisotropy_index": 0.28, "bulk_over_shear_modulus": 1.64, "young_moduli_along_x_y_z_GPa": [35.5, 59.1, 37.7], "linear_compressibilities_along_x_y_z_per_TPa": [15.2, 7.91, 14.3], "longitudinal_sound_speed_km_per_s": 4.01, "transverse_sound_speed_km_per_s": 2.33, "mean_sound_speed_km_per_s": 2.58, "debye_temperature_K": 331, "minimum_lattice_thermal_conductivity_W_per_m_K": 0.89}, "ground_state": {"method": "r²SCAN", "program": "dft", "energy_above_hull_meV_per_atom": 24, "magnetic_order": "none"}, "run_times": {"this_property": ["r²SCAN relaxation in a fixed cell for the elastic constants, 7 runs (28 atoms, 54 k-points): from 18 s (2 steps) to 64 s (5 steps) on 4 vCPUs, summing to 4.7 min."]}}